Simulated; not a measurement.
{"formula": "La2NiN", "space_group": "Cmcm", "property": "relaxed structure and formation energy", "method": {"name": "r²SCAN", "program": "dft", "known_error": "On compounds other than oxides and halides in our tests, it missed measured formation enthalpies by 0.06 eV per atom and volumes by 1.6% on average. Its competing phases and elements may have used any of our builds. Put on one zero, their energies agreed within 0.13 meV per atom in nine of ten, but about one magnetic run in fifty ended in another state."}, "notes": ["A learned potential took the relaxation's first steps, and DFT finished it. No distortion of lower symmetry was looked for, except any that an order of spins or orbitals brings, so the crystal may be unstable against one.", "The hull is built from a list of measured and predicted phases of these elements, in the same method. Most of those were relaxed by a learned potential and then loosely by DFT, which in a few left the potential's cell as it was.", "In our tests the cohesive energies of 22 transition metals missed by 0.4 eV per atom on average, and a compound carries its elements' errors in proportion.", "The states at the Fermi level are averaged over about 0.1 eV.", "A label such as La1 counts that element's sites, in the structure's order.", "The formation energy is relative to double hcp La, ferromagnetic fcc Ni and N₂ molecules.", "Our list of phases has no other structure of this formula, so none was compared."], "values": {"formation_energy_eV_per_atom": -0.889, "energy_above_hull_meV_per_atom": 9, "cohesive_energy_eV_per_atom": 5.21, "band_gap_eV": 0.0, "states_at_fermi_level_per_eV_per_atom": 0.5, "unenhanced_sommerfeld_coefficient_mJ_per_K2_per_mol_of_atoms": 1.18, "density_g_per_cm3": 7.11, "volume_Å3_per_atom": 20.46, "magnetic_order": "none", "dimensions_of_bonding": 3, "is_polar": false, "nearest_neighbours_Å": {"Ni–Ni": 2.43, "La–N": 2.47}, "neighbours": {"La1": "1 N at 2.59 Å, 6 Ni (4 at 2.88 and 2 at 3.14 Å) and 8 La (4 at 3.78, 2 at 3.82 and 2 at 3.83 Å)", "La2": "5 N (1 at 2.47 and 4 at 2.70 Å), 12 La at 3.63 to 3.83 Å and 1 Ni at 3.63 Å", "Ni": "2 Ni at 2.43 Å (104° apart) and 6 La (4 at 2.88 and 2 at 3.14 Å)", "N": "6 La (1 at 2.47, 1 at 2.59 and 4 at 2.70 Å) [NLa₆ octahedron]"}, "lowest_mixture_of_other_formulas": [{"formula": "LaN", "space_group": "I4mm", "share_of_atoms": 0.5, "formation_energy_eV_per_atom": -1.531, "structure_is_from": "our own calculations"}, {"formula": "LaNi", "space_group": "Cmcm", "share_of_atoms": 0.5, "formation_energy_eV_per_atom": -0.264, "structure_is_from": "the Materials Project"}], "energy_above_that_mixture_meV_per_atom": 9}, "structure": {"cell": {"a": 3.823, "b": 22.382, "c": 3.826}, "sites": [["La", "4c", 0, 0.078, 0.25], ["La", "4c", 0, 0.3041, 0.25], ["Ni", "4c", 0, 0.4665, 0.25], ["N", "4c", 0, 0.1939, 0.25]], "relaxed_in": "r²SCAN", "before_relaxation": {"source": "a calculated one from the Alexandria database", "space_group": "Cmcm", "cell": {"a": 3.834, "b": 22.278, "c": 3.84}, "sites": [["La", "4c", 0, 0.079, 0.25], ["La", "4c", 0, 0.3041, 0.25], ["Ni", "4c", 0, 0.4658, 0.25], ["N", "4c", 0, 0.1934, 0.25]]}}, "notes_on_the_results": {"notes": ["Through its 1 N, La1 shares corners with 5 La (La–N–La 91 to 180°). Through its 5 N, La2 shares edges with 8 La, and corners with 9 La (La–N–La 91 to 180°). That count leaves out Ni.", "The LaN in the mixture lies 12 meV per atom below a measured form, which is in space group Fm-3m (COD 1537959).", "The relaxed crystal is itself among the listed phases, one from Alexandria.", "No lower state came from starting with parallel or opposed spins. The first, coarse run had moments, which died in the relaxation."]}, "run_times": {"relaxation_and_ground_state": ["The learned potential PET-OMat, first guess at the structure, which DFT may not use (8 atoms): 12 s on 4 vCPUs (AMD EPYC).", "r²SCAN single point, 13 runs: from 7 s (8 atoms, 200 k-points, light settings) to 98 s (16 atoms, 120 k-points, spin-polarised, light settings) on 4 vCPUs, summing to 5.9 min.", "r²SCAN relaxation, 2 runs (8 atoms): 33 s (240 k-points, spin-polarised, 6 steps) and 71 s (640 k-points, 4 steps) on 4 vCPUs.", "r²SCAN single point with band energies (8 atoms, 280 k-points, bands at 280 k-points): 56 s on 4 vCPUs (Intel Xeon 6975P-C).", "Together these used 35 vCPU-minutes."]}}